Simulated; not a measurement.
{"formula": "SiNF", "space_group": "Pmn2_1", "property": "quasiparticle band gap", "method": {"name": "G₀W₀ from r²SCAN, without phonons or spin–orbit coupling", "program": "dft", "known_error": "In our tests on 11 crystals to which it gave over 7 eV, G₀W₀ from r²SCAN missed the measured band gap by 0.45 eV on average and by up to 0.9, and was too wide in all five oxides and too narrow in three of four fluorides."}, "notes": ["Excitons absorb light below this gap: in our calculations on halides by 0.1 eV in a network with a narrow gap, as in PbI₂, and by 0.5 to 2.3 eV where the gap is wide or the complexes are separate, as in NaCl, LiF and Cs₂TiBr₆.", "The DFT code gives the quasiparticle levels, and our own scripts extrapolate them in plane waves and k-points and interpolate them onto a denser mesh of k-points.", "Coordinates of k are in the reciprocal axes of the conventional cell."], "caution": "Some of these results are doubtful; see the notes after them.", "structure": {"cell": {"a": 2.892, "b": 4.823, "c": 4.829}, "sites": [["Si", "2a", 0, 0.1114, 0], ["N", "2a", 0, 0.984, 0.3332], ["F", "2a", 0, 0.4399, 0.0243]], "relaxed_in": "r²SCAN+rVV10", "starting_structure": "a calculated one from the Alexandria database"}, "values": {"band_gap_eV": 8.46, "gap_type": "indirect, but nearly direct", "valence_top_at": "zone-boundary point k = (0, 0.5, 0)", "conduction_bottom_at": "Γ", "least_direct_gap_eV": 8.48, "least_direct_gap_at": "zone-boundary point k = (0, 0.5, 0)", "numerical_error_eV": 0.06, "quasiparticle_weight_at_valence_top": 0.82, "quasiparticle_weight_at_conduction_bottom": 0.86, "gap_between_the_same_states_in_r²SCAN_eV": 6.0, "gap_between_the_same_states_with_bare_exchange_eV": 15.1}, "ground_state": {"method": "r²SCAN+rVV10", "program": "dft", "energy_above_hull_meV_per_atom": 13, "band_gap_eV": 5.93, "magnetic_order": "none"}, "notes_on_the_results": {"notes": ["Those differ slightly, which adds to the error of any difference between the runs, and can by itself fail a check.", "G₀W₀ starts from r²SCAN without rVV10, whose gap on this structure is 5.95 eV.", "Other k-points, in another valley or along a flat band, lie so near an edge in energy that whether the gap is direct is too close to tell. Taken at face value, the conduction band is 0.03 eV higher at the zone-boundary point k = (0, 0.5, 0) than at Γ.", "In r²SCAN+rVV10 the conduction-band bottom is at the zone-boundary point k = (0, 0.5, 0), where G₀W₀'s band is too near its own bottom to tell which is lower.", "On 128 k-points, with the screening and the empty bands cut off at 100 eV, G₀W₀'s gap is an unconverged 8.10 eV. Extrapolating the mesh, from 40 and 128 points, changes that by −0.01 eV. Extrapolating the basis, by runs with harder PAW files and cutoffs of up to 400 eV on a coarser mesh, and by a remainder that is fitted to higher cutoffs in small cells, changes it by +0.37 eV. The numerical error is about ±0.06 eV, mostly from the basis.", "Leaving out phonons usually makes so wide a gap wider than the real one, but G₀W₀ itself can fall short here, and the two errors then partly cancel: against measured gaps with the phonons' narrowing removed, G₀W₀ from r²SCAN was 0.3 eV too narrow in MgO and 0.9 in LiF.", "The remaining notes are on the crystal's structure and ground state.", "The crystal lies 13 meV per atom above another structure of this formula, one from our own calculations in space group Pca2_1."]}, "run_times": {"this_property": ["G₀W₀@r²SCAN quasiparticle energies with their ground state, 3 runs (6 atoms, 169 bands, 100 eV screening cutoff): from 6 s (8 k-points) to 41 s (128 k-points) on 4 vCPUs (Intel Xeon), summing to 60 s.", "G₀W₀@r²SCAN quasiparticle energies with their ground state, 3 runs (6 atoms, 8 k-points): from 39 s (340 bands, 165 eV screening cutoff) to 11 min (1,239 bands, 400 eV screening cutoff) on 4 vCPUs (Intel Xeon), summing to 13 min.", "r²SCAN+rVV10 single point with band energies (6 atoms, 128 k-points, bands at 28 k-points): 5 s on 4 vCPUs (Intel Xeon).", "Together these used 57 vCPU-minutes."]}}